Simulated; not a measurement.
{"formula": "ZrTeS2", "space_group": "P2_1/m", "property": "lattice thermal conductivity", "of": {"temperature_K": 600}, "method": {"name": "the phonons' Boltzmann equation with three-phonon, four-phonon and isotope scattering, and wave-like tunnelling between branches, on forces from r²SCAN+rVV10", "program": "The DFT code, phono3py 4.13 and FourPhonon 1.3, with our own scripts for the force constants", "known_error": "In our test of r²SCAN+rVV10 near 300 K on 14 crystals of layers or chains, and none of molecules, it was typically a factor of 1.4 from the measured value, and mostly too high."}, "notes": ["Te and S are ordered here on sites with like surroundings, over which a real sample may mix them at random. The conductivity is the ordered model's. Scattering by disorder is left out, so the disordered alloy's may be several times lower, above all where it mixes unlike masses.", "The conductivity is a mean over directions, for the perfect lattice as it is at 0 K, whether or not that survives to this temperature.", "The force constants were fitted to the forces in 178 randomly displaced supercells, without the long-range forces of Born charges, for which the crystal's gap in r²SCAN+rVV10 is too narrow.", "Across weak bonds the value is the least sure: in three layered crystals, other random supercells moved it by 11 to 24%, and the ratio of the best direction to the worst by up to 37%.", "The strongest bonds set the cubic forces' share, which says little of a loosely held atom.", "The carriers' medians are weighted by the heat that each mode carries, and that of the free path needn't be the product of the other two. These medians follow whichever modes still carry the heat, so more scattering can raise them.", "The carriers' speed along a direction is only its part that way, and the figures that name no direction are of the mean.", "Branches are counted from the lowest at each wavevector.", "The phonons' mesh has 1,309 wavevectors, and a listed mode's share of the heat is that of all its equivalent wavevectors together. The modes nearest Γ also stand for the longer waves that the mesh misses, so their shares, and those of the lowest frequencies, depend on the mesh.", "Tunnelling between branches is in the conductivity, and is left out of the shares of the heat and of the medians.", "An element's sites are numbered in the order in which the structure lists them.", "Wavevectors q are in the reciprocal axes of the conventional cell.", "The values leave out spin–orbit coupling."], "caution": "The crystal's structure or ground state is in some doubt; see the notes after the results.", "values": {"conductivity_W_per_m_K": 3.1, "conductivity_by_axis_W_per_m_K": {"a": 3.8, "b": 5.0, "c": 0.72}, "principal_conductivities_W_per_m_K": [0.62, 3.8, 5.0], "isotopically_pure_conductivity_W_per_m_K": 3.2, "conductivity_in_100_nm_grains_W_per_m_K": 2.3, "conductivity_by_axis_within_one_100_nm_grain_W_per_m_K": {"a": 3.0, "b": 3.6, "c": 0.44}, "frequency_below_which_heat_is_carried_in_100_nm_grains_cm-1": {"50%": 60, "90%": 187}, "percent_of_heat_by_the_lowest_three_branches_in_100_nm_grains": 63, "lattice_thermal_diffusivity_mm2_per_s": 1.8, "isochoric_heat_capacity_MJ_per_m3_K": 1.74, "heat_carriers": {"median_free_path_nm": 25, "median_speed_km_per_s": 2.3, "median_lifetime_ps": 9.4, "percent_of_heat_capacity_that_carries_half_the_heat": 1.4}, "heat_carriers_along_the_best_direction": {"median_speed_km_per_s": 2.1, "median_lifetime_ps": 9.3, "percent_of_heat_capacity_that_carries_half_the_heat": 0.91}, "heat_carriers_along_the_worst_direction": {"median_speed_km_per_s": 1.6, "median_lifetime_ps": 39, "percent_of_heat_capacity_that_carries_half_the_heat": 0.06}, "frequency_below_which_heat_is_carried_cm-1": {"50%": 49, "90%": 137}, "percent_of_heat_by_frequency_cm-1": {"0 to 50": 50, "50 to 100": 34, "100 to 150": 7, "150 to 200": 2, "200 to 250": 1, "250 to 300": 2, "over 300": 3}, "percent_of_heat_by_branch": {"1": 23, "2": 24, "3": 25, "4": 8, "5": 4, "6": 3, "7 to 24": 14}, "modes_that_carry_the_most_heat": [{"branch": 3, "at": "q = (0, 1/17, 0)", "equivalent_wavevectors": 2, "frequency_cm-1": 27, "speed_km_per_s": 5.0, "lifetime_ps": 57, "percent_of_heat": 3.0}, {"branch": 3, "at": "q = (0, 1/17, 1/7)", "equivalent_wavevectors": 4, "frequency_cm-1": 29, "speed_km_per_s": 4.6, "lifetime_ps": 40, "percent_of_heat": 3.0}, {"branch": 2, "at": "q = (0, 1/17, 0)", "equivalent_wavevectors": 2, "frequency_cm-1": 13, "speed_km_per_s": 2.5, "lifetime_ps": 170, "percent_of_heat": 2.2}, {"branch": 2, "at": "q = (1/11, 0, 0)", "equivalent_wavevectors": 2, "frequency_cm-1": 15, "speed_km_per_s": 2.4, "lifetime_ps": 110, "percent_of_heat": 1.5}, {"branch": 3, "at": "q = (0, 0, 1/7)", "equivalent_wavevectors": 2, "frequency_cm-1": 15, "speed_km_per_s": 3.0, "lifetime_ps": 88, "percent_of_heat": 1.5}, {"branch": 1, "at": "q = (0, 1/17, 1/7)", "equivalent_wavevectors": 4, "frequency_cm-1": 14, "speed_km_per_s": 2.2, "lifetime_ps": 82, "percent_of_heat": 1.4}, {"branch": 3, "at": "q = (1/11, 1/17, 0)", "equivalent_wavevectors": 4, "frequency_cm-1": 38, "speed_km_per_s": 4.5, "lifetime_ps": 14, "percent_of_heat": 1.1}, {"branch": 2, "at": "q = (0, 1/17, 1/7)", "equivalent_wavevectors": 4, "frequency_cm-1": 16, "speed_km_per_s": 2.1, "lifetime_ps": 62, "percent_of_heat": 1.0}], "heat_capacity_weighted_anharmonic_linewidth_percent_of_frequency": 3.2, "cubic_forces_at_classical_thermal_displacements_percent_of_harmonic": 24, "four_phonon_percent_of_heat_carrying_phonons_scattering": 9, "tunnelling_percent_of_conductivity": 4}, "structure": {"cell": {"a": 5.141, "b": 3.771, "c": 9.831, "beta": 101.83}, "sites": [["Zr", "2e", 0.1925, 0.25, 0.356], ["Te", "2e", 0.6502, 0.25, 0.8487], ["S", "2e", 0.0954, 0.25, 0.7888], ["S", "2e", 0.7281, 0.25, 0.4548]], "relaxed_in": "r²SCAN+rVV10", "starting_structure": "a calculated one from the Open Quantum Materials Database"}, "ground_state": {"method": "r²SCAN+rVV10", "program": "dft", "energy_above_hull_meV_per_atom": 68, "magnetic_order": "none"}, "notes_on_the_results": {"notes": ["The direction of the lowest principal value lies 1° from the normal to a and b.", "The conductivity would be 10% higher without four-phonon scattering, and 5% lower in the relaxation-time approximation.", "Our own correction for the longest sound waves, which phono3py's mesh samples poorly, gives 10% of the conductivity.", "The grains' walls are taken to scatter every phonon. The conductivity in grains includes 0.14 W/(m K) of tunnelling, which was calculated again with the walls' scattering added to the modes' widths. The values by axis within one grain include tunnelling.", "Tunnelling isn't calculated again for the mean values without four-phonon scattering and with one isotope of each element, but is held at 0.14 W/(m K).", "By the fitted force constants, the lowest optical mode at Γ is 53 cm⁻¹, moving the atoms mostly along a, with 81% of its kinetic energy on Te; and the lowest mode of the waves that double the cell, at q = (0, 0, 1/2), is 14 cm⁻¹, moving the atoms mostly along a, with 47% of its kinetic energy on Te, 31% on Zr and 22% on S (11% on S1 and 11% on S2). Under 40 cm⁻¹ the fit can be off by tens of cm⁻¹, and can hide a weak instability. A mode can be low because its atoms are heavy, so these shares needn't show which atom is held most loosely.", "A separate calculation of its harmonic spectrum, by frozen waves, found no imaginary mode at its own wavevectors.", "The remaining notes are on the crystal's structure and ground state.", "In r²SCAN+rVV10, a gap as narrow as this crystal's is often half the real one, or less."]}, "run_times": {"this_property": ["Drawing of randomly displaced supercells: 2 s on 4 vCPUs (Intel Xeon).", "r²SCAN+rVV10 single point, 182 runs: from 8 s (24 atoms, 36 k-points) to 56 s (40 atoms, 4×4×4 k-mesh) on 16 vCPUs, summing to 65 min.", "phono3py and FourPhonon, phonon Boltzmann transport with three-phonon scattering and randomly sampled four-phonon processes, after a fit of force constants to given forces (8 atoms, 1,309 three-phonon q-points): 5.8 min on 16 vCPUs (AMD EPYC).", "Together these used 19 vCPU-hours."]}}